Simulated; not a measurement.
{"formula": "PbCu2SiS4", "space_group": "P3_221", "property": "band gap under pressure", "method": {"name": "r²SCAN, from cells of slightly less and more volume with the shape and atoms relaxed, at 0 K", "program": "dft", "known_error": "In our tests of r²SCAN on nine mostly stiff crystals without moments, the gap's dE/d ln V was on average 1.0 eV from the measured one and its dE/dP 7 meV per GPa, though a soft crystal's error per GPa can be many times that."}, "notes": ["The remaining notes are on the crystal's structure and ground state.", "r²SCAN puts Cu's and Ag's filled d levels too high, so such a compound's gap is typically 0.6 to 1.1 eV too narrow, and can close.", "With spin–orbit coupling a gap in r²SCAN is usually too narrow, so it needn't be nearer the real one than the gap without."], "caution": "Some of these results are doubtful; see the notes after them.", "values": {"gap_slope_with_pressure_meV_per_GPa": null, "gap_slope_with_log_volume_eV": null, "least_direct_gap_slope_with_log_volume_eV": null, "hydrostatic_bulk_modulus_GPa": 60.7}, "structure": {"cell": {"a": 6.056, "c": 15.127}, "sites": [["Pb", "3a", 0.4683, 0, "2/3"], ["Cu", "6c", 0.0873, 0.4298, 0.5776], ["Si", "3b", 0.2787, 0, "1/6"], ["S", "6c", 0.028, 0.5082, 0.9445], ["S", "6c", 0.0959, 0.7698, 0.5019]], "relaxed_in": "r²SCAN", "starting_structure": "a calculated one from the Materials Project"}, "ground_state": {"method": "r²SCAN", "program": "dft", "energy_above_hull_meV_per_atom": 17, "band_gap_eV": 1.56, "band_gap_with_spin_orbit_eV": 0.76, "magnetic_order": "none"}, "notes_on_the_results": {"notes": ["With 2% less and more volume (steps of 0.02 in ln V), and the shape and atoms relaxed, the pressure changes by +1.30 and −1.13 GPa, which is a bulk modulus of 60.7 GPa. Each 1% of volume changes a by 0.37% and c by 0.27%.", "The r²SCAN gap changes by +10 meV when squeezed and by +2 meV when stretched. Those make no single slope. The squeezed side alone gives a dE/d ln V of −0.49 eV and the stretched side 0.12, and neither counts as a result.", "The least direct gap changes by −27 meV when squeezed and by +36 meV when stretched. Those make no single slope. The squeezed side alone gives a dE/d ln V of 1.37 eV and the stretched side 1.80, and neither counts as a result.", "Spin–orbit coupling more than halves the gap in r²SCAN, so these values, which leave it out, may be far off."]}, "run_times": {"this_property": ["r²SCAN relaxation in a fixed cell, 5 runs (24 atoms, 72 k-points): from 14 s (1 step) to 39 s (6 steps) on 16 vCPUs (AMD EPYC), summing to 2.1 min.", "r²SCAN single point with band energies, 3 runs (24 atoms, 36 k-points): from 12 s (bands at 23 k-points) to 14 s (bands at 22 k-points) on 16 vCPUs (AMD EPYC), summing to 39 s.", "Together these used 45 vCPU-minutes."]}}